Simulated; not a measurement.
{"formula": "Sr3Pd2Ag4", "space_group": "C2/m", "property": "orbital make-up of the electronic states", "method": {"name": "r²SCAN, with Löwdin's projections of the states", "program": "our DFT code", "known_error": "In our tests on 61 crystals, our DFT code and VASP agreed within 0.05 eV on a centre and 1 point on a share nine times in ten, but another choice of orbitals often changes a share by 10 to 60% of itself, and typically moves a centre by 0.1 eV, or by 0.3 for an early metal's d and 0.7 for a metal's p."}, "notes": ["Our DFT code projects the states on free atoms' orbitals, made orthogonal by Löwdin's method, and our own script averages over energy, so counts and shares are approximate.", "A shell's centre is the mean energy of the middle 80% of its filled states, over all its element's atoms, and its marks are the means around their 10% and 90% points. Its count includes its share of the bonds, so a formally empty shell has one too.", "Energies are from the Fermi level, and states are counted down to −12 eV. A shell may have gaps between its marks, so its centre is a mean and needn't be a level. Weight in a distant band can pull a mark far out, and the centre too.", "Densities of states are of both spins, and are converged to about 5%, except beside narrow peaks and in dips. Those at the Fermi level are averaged over about 0.1 eV, so beside a steep edge they take in its tail.", "The empty d shell of Sr is projected on for the shares, and not for the counts.", "The d shell of Sr is wide enough to take in part of the neighbours' states, so its weight at the Fermi level can be too high."], "caution": "Some of these results are doubtful; see the notes after them.", "structure": {"cell": {"a": 11.462, "b": 4.655, "c": 9.029, "beta": 108.9}, "sites": [["Sr", "2a", 0, 0, 0], ["Sr", "4i", 0.3256, 0, 0.3449], ["Pd", "4i", 0.3966, 0, 0.7275], ["Ag", "4i", 0.0446, 0, 0.3782], ["Ag", "4i", 0.2785, 0, 0.9405]], "relaxed_in": "r²SCAN", "starting_structure": "a calculated one from the Alexandria database"}, "values": {"filled_shells": {"Pd 4d": {"electrons_per_atom": 9.7, "centre_eV": -2.22, "lower_mark_eV": -3.7, "upper_mark_eV": -1.7}, "Ag 4d": {"electrons_per_atom": 9.9, "centre_eV": -4.83, "lower_mark_eV": -5.5, "upper_mark_eV": -3.8}}, "states_at_the_fermi_level_per_eV_per_atom": 0.31, "mean_states_per_eV_per_atom_in_ranges_from_the_fermi_level": {"−1.5 to 0 eV": 0.34, "−0.3 to 0 eV": 0.3, "0 to 0.3 eV": 0.33, "0 to 1.5 eV": 0.45}, "shares_at_the_fermi_level_percent": {"Sr 4d": 39, "Pd 4d": 10, "Ag 4d": 5, "the rest": 46}, "states_at_the_fermi_level_per_eV_per_atom_of_its_element": {"Sr 4d": 0.37, "Pd 4d": 0.14, "Ag 4d": 0.032}}, "ground_state": {"method": "r²SCAN", "program": "our DFT code", "energy_above_hull_meV_per_atom": 41, "magnetic_order": "none"}, "notes_on_the_results": {"notes": ["Within 1.5 eV of the Fermi level the density of states, per eV and atom and averaged over about 0.1 eV, is highest (0.70) at the upper end of that range. Within 1.5 eV of the Fermi level it is lowest (0.29) at +0.35 eV.", "The rest of the states lies in shells that aren't named, such as most elements' outer s, or in no orbital, as between the atoms. At the Fermi level it is so large that the named shells are a poor description. Most metals' empty p shells aren't projected on, so their neighbours' counts and shares take in part of that weight."]}, "run_times": {"this_property": ["Our DFT code, r²SCAN single point with density of states, 2 runs (9 atoms, 256 k-points, 1,800-point k-mesh for the density of states): 38 to 43 s each on 16 vCPUs (AMD EPYC).", "Of these, the runs added for the analysis of the shells (methods run: r²SCAN) used 10 vCPU-minutes.", "Of these, the runs added for the analysis of the Fermi level (methods run: r²SCAN) used 11 vCPU-minutes.", "A calculation may also rest on runs that weren't added for it."]}}